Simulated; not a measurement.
{"formula": "ZnRhF6", "space_group": "P-31c", "property": "altermagnetism and spin splitting", "method": {"name": "r²SCAN", "program": "dft", "known_error": "Its classing of a given order agreed with a second analysis for all 137 antiferromagnets in our tests, and r²SCAN overstated the largest splitting by 40% in the one metal that we set against photoemission (Yang et al., arXiv:2405.12575)."}, "notes": ["These values belong to the calculated collinear order, which may well not be the real one, and another order would have others.", "In the calculated order, spins are opposed in all of the Rh–Rh pairs at 4.62 Å and in none at 4.91 Å. The real crystal's pattern can be another.", "The remaining notes are on the crystal's structure and ground state.", "r²SCAN can choose the wrong magnetic order, or give one to a crystal that really has none."], "caution": "Some of these results are doubtful; see the notes after them.", "structure": {"cell": {"a": 4.905, "c": 9.239}, "sites": [["Zn", "2c", "1/3", "2/3", 0.25], ["Rh", "2b", 0, 0, 0], ["F", "12i", 0.0113, 0.3227, 0.1218]], "relaxed_in": "r²SCAN", "starting_structure": "a calculated one from the Alexandria database"}, "values": {"is_altermagnet": true, "largest_spin_moment_within_a_sphere_μB": 0.58, "wave_type": "g", "mean_splitting_in_the_top_1_eV_of_filled_states_eV": 0.007, "mean_splitting_in_the_bottom_1_eV_of_empty_states_eV": 0.0, "largest_splitting_in_those_filled_states_eV": 0.048, "is_clearly_below_other_sorts_of_order": false, "best_other_order_less_best_altermagnet_meV_per_magnetic_atom": -0.1}, "ground_state": {"method": "r²SCAN", "program": "dft", "energy_above_hull_meV_per_atom": 6, "magnetic_order": "antiferromagnetic"}, "notes_on_the_results": {"notes": ["It is an altermagnet, of g-wave type. No translation or inversion takes one spin's atoms to the other's, but a twofold rotation does. So the two spins' bands are split, with a sign that changes across four surfaces through Γ. Of the orders that were searched, the best that isn't an altermagnet lies within 1 meV per Rh of it, which is too close to rank. That compares the best order of each sort on the structure and k-points of the search's rougher runs, and so leaves out what each gains by relaxing. An order that alternates from cell to cell is no altermagnet. For each of the 3 distinct ways to double the cell, the one that is most like this order was also run, with no atom moved from this order's own relaxed structure. The lowest of those, which alternates across the (100) planes, lies within 1 meV per Rh of it, which is too close to rank. The energy that is given for the best other order counts the lowest of the doubled cells too.", "The splittings leave out spin–orbit coupling, and are between each band and the same band of the other spin at its k-point. A mean splitting is over a mesh of 1,009 k-points that is skewed to keep off the planes where symmetry allows no splitting. The largest splitting found in the top 1 eV of the filled states is 0.048 eV, between −0.38 and −0.34 eV from the valence top, at a point near k = (0.32, −0.01, 0.28). Bands are paired in order of energy, which understates a splitting where they cross. Here k is in the reciprocal axes of the conventional cell.", "The remaining notes are on the crystal's structure and ground state.", "The crystal lies 6 meV per atom above another structure of this formula, one from the Materials Project in space group R-3.", "Without a U, the gap in r²SCAN of a compound with moments on an open d shell can be several times too narrow.", "The ground state leaves out spin–orbit coupling, which is strong on Rh, and can change or remove the moments, and with them the order and any gap."]}, "run_times": {"this_property": ["r²SCAN single point with band energies (16 atoms, 256 k-points, bands at 504 k-points, spin-polarised): 32 s on 16 vCPUs (AMD EPYC).", "r²SCAN single point, 4 runs (spin-polarised): from 10 s (16 atoms, 144 k-points) to 25 s (32 atoms, 72 k-points) on 16 vCPUs (AMD EPYC), summing to 69 s.", "Together these used 27 vCPU-minutes."]}}